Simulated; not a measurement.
{"formula": "CoNi6Sn", "space_group": "P-6m2", "property": "optical response and colour of a metal", "method": {"name": "r²SCAN", "program": "dft", "known_error": "In our tests on 21 metals, its reflectance near 633 nm missed the measured one by 4 percentage points in the median, but by 19 to 28 in copper, TiN and AuAl₂, and in an earlier test by 38 in VN."}, "notes": ["The spectrum is that of independent particles, without local fields or spin–orbit coupling. The free electrons' damping isn't calculated, but taken as 0.1 eV. The transitions between bands are smeared by 0.1 eV, and their lifetimes, which would smooth peaks and dips, are left out.", "A reflectance is a flat surface's at normal incidence, and the colour is that of its mirror reflection in daylight. They and ε are means over polarisations. The film is free-standing and has that mean ε, and the sunlight is AM1.5G. The sphere is far smaller than the wavelength, and a value for a range is a mean over photon energy.", "These are the figures of the magnetic order that is given, and can change much with that order. The plasma energy and colour can be far off if the moments are false.", "The lowest plasmon is taken as the first energy at which ε₁ rises through zero with an ε₂ under 2, or under 5 if that zero is sharp. The strongest peak of energy loss can lie far higher. Over 8 eV ε₁ often grazes zero, so the plasmon can be many eV wide, and another zero could have counted. Its energy hasn't been tested against measurement.", "The remaining notes are on the crystal's structure and ground state.", "r²SCAN puts the magnetic metals Cr, Fe and Co too low in energy beside many of their compounds, so one that has been made can seem unstable, most of all where that element is among its competing phases.", "r²SCAN can give a metal moments that are too large, or that the real one lacks, and can choose the wrong order."], "values": {"unscreened_plasma_energy_of_free_electrons_eV": 4.21, "least_unscreened_plasma_energy_over_polarisations_eV": 3.84, "polarisation_of_plasmon_and_onset": "along c", "lowest_plasmon_eV": 13.63, "interband_onset_eV": null, "reflectance_percent": {"450 nm": 60, "550 nm": 67, "633 nm": 68, "650 nm": 68}, "permittivity_at_633_nm": {"ε1": -12, "ε2": 23}, "interband_ε2": {"0.5 eV": 113, "0.75 eV": 71, "1 eV": 48, "1.25 eV": 37, "1.5 eV": 34, "2 eV": 22, "3 eV": 10, "5 eV": 6.6}, "plasmonic_quality_−ε1/ε2_at_633_nm": 0.51, "colour_CIELAB": {"L*": 85, "a*": -1, "b*": 6, "C*": 6}, "sunlight_absorbed_by_an_opaque_piece_percent": 32, "daylight_through_a_10_nm_film_percent": 22, "width_of_hyperbolic_range_eV": 0.0, "absorption_of_a_small_sphere_in_water_um2_per_um3": {"400 to 700 nm": 18, "700 to 1350 nm": 3.7}, "mean_interband_ε2_from_800_to_2500_nm": 56}, "structure": {"cell": {"a": 5.094, "c": 4.144}, "sites": [["Co", "1a", 0, 0, 0], ["Ni", "3j", 0.5093, 0.4907, 0], ["Ni", "3k", 0.8351, 0.1649, 0.5], ["Sn", "1d", "1/3", "2/3", 0.5]], "relaxed_in": "r²SCAN", "starting_structure": "a calculated one from the Open Quantum Materials Database"}, "ground_state": {"method": "r²SCAN", "program": "dft", "energy_above_hull_meV_per_atom": 85, "magnetic_order": "ferromagnetic"}, "notes_on_the_results": {"notes": ["The free electrons' plasma energy is 4.21 eV (3.8 across c and 4.9 along c). The plasmon is given for light polarised along c, where the crystal conducts best. That polarisation's ε₁ first rises through zero at 4.31 eV, but with an ε₂ of 5.9 that is too damped to count as a plasmon. The lowest zero that is sharp, or has little loss, is the plasmon at 13.63 eV.", "Up to 8 eV, the mean ε₂ of the transitions between bands has a local peak of 8.0 at 5.5 eV. For light polarised along c, the ε₂ of the transitions between bands is already over 1 at 0.3 eV, the lowest energy that is looked at, so no onset is given. A clear window, in which it stays under 1 just above the plasmon, is looked for only where the plasmon lies under 5 eV.", "At 633 nm, depending on the polarisation, it reflects 67% across c and 70% along c, a contrast of 3 points.", "Between 0.5 and 5 eV, a small sphere of it in water absorbs with its most prominent peak at 4.32 eV, where its cross-section for each volume is 67 μm² per μm³ and ε is −1.5 + 5.8i for the polarisation that absorbs most. The sphere's plasmon needs ε₁ near −3.5 and a small ε₂.", "From 4.32 eV to 4.64 eV, ε₁ is negative for one polarisation and positive for another, and that is the widest of several such stretches. But to count as hyperbolic it has to be larger in size than ε₂ in both, and no such range is 0.05 eV wide. Within that stretch it comes nearest at 4.52 eV, where ε is −0.54 + 5.6i across c and 0.57 + 5.8i along c."]}, "run_times": {"this_property": ["r²SCAN single point with independent-particle optics (8 atoms, 1,200 k-points, 140 bands, k·p interpolation between the k-points, spin-polarised): 5.2 min on 4 vCPUs (Intel Xeon)."]}}